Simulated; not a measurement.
{"formula": "Sr9Cu2Zn4O14", "space_group": "C2/m", "property": "point defect", "of": {"defect": "Al on Zn's site", "site": ["Zn", "4i", 0.3899, 0, 0.7972]}, "method": {"name": "HSE06 supercell at one k-point, with the atoms held where r²SCAN left them after a search in PBEsol, and corrected for its size", "program": "VASP 6.6.1, with our DFT code for the band gap and the permittivities, and pydefect 0.10.1 for the correction"}, "notes": ["Charges from +1 to −1 were calculated, in a supercell of 87 atoms whose images lie 10.8 Å apart. There, at one mean-value k-point, away from Γ, VASP relaxed twelve defect structures with PBEsol, and then, with r²SCAN, the best at each charge that the defect held. A relaxation stops, often at its first step in the second functional, once it is predicted to gain under 4 meV more in the first or 8 meV in the second, and that gain is counted. One that runs out of steps may have up to 50 meV left. The size correction (after Kumagai and Oba) uses a static permittivity of 12.0 to 13.2 by axis. Of two sites it is on the one that is lowest at a charge of +1, by 0.09 eV in PBEsol. Its other charges were started only there, and on another site its levels may differ.", "Only the nearest neighbours are listed, so longer bonds may be left out.", "The remaining notes are on the crystal's structure and ground state.", "r²SCAN binds monovalent Cu in oxides too weakly against divalent Cu and the metal, by about 0.1 eV for each Cu atom in our test against measurement. So it makes Cu₂O unstable against CuO and Cu, though the real one is stable.", "r²SCAN puts Cu's and Ag's filled d levels too high, so such a compound's gap is typically 0.8 to 1.5 eV too narrow, and can close."], "caution": "Some of these results are doubtful; see the notes after them.", "structure": {"cell": {"a": 22.109, "b": 3.614, "c": 11.298, "beta": 98.62}, "sites": [["Sr", "2a", 0, 0, 0], ["Sr", "4i", 0.0096, 0, 0.3087], ["Sr", "4i", 0.1866, 0, 0.3977], ["Sr", "4i", 0.1862, 0, 0.7251], ["Sr", "4i", 0.1934, 0, 0.0703], ["Cu", "4i", 0.3933, 0, 0.1238], ["Zn", "4i", 0.3899, 0, 0.7972], ["Zn", "4i", 0.3975, 0, 0.4616], ["O", "4i", 0.0811, 0, 0.5906], ["O", "4i", 0.0936, 0, 0.1437], ["O", "4i", 0.2974, 0, 0.7689], ["O", "4i", 0.3033, 0, 0.4297], ["O", "4i", 0.3095, 0, 0.0986], ["O", "4i", 0.4114, 0, 0.6355], ["O", "4i", 0.4748, 0, 0.1497]], "relaxed_in": "r²SCAN", "starting_structure": "a measured one from the Crystallography Open Database"}, "values": {"host_band_gap_eV": 3.63, "stable_charges": [1, -1], "transition_levels": [{"charges": "+1/-1", "above_valence_band_eV": 3.37, "below_conduction_band_eV": 0.27}]}, "ground_state": {"method": "r²SCAN", "program": "our DFT code", "energy_above_hull_meV_per_atom": 2, "magnetic_order": "none"}, "notes_on_the_results": {"notes": ["VASP then ran HSE06 on two of the defect's structures and on the perfect cell, with the atoms held. Those are the states that were stable in r²SCAN or might become so, and the hybrid hasn't tested any other charge. The valence-band top is the perfect cell's highest level, moved by r²SCAN's step from its k-point to the true top, and the gap of 3.6 eV is HSE06's by our DFT code.", "As the Fermi level rises through the gap, the defect's charge goes from +1 to −1. (+1/−1) lies 3.37 eV above the valence-band top and 0.27 eV below the conduction-band bottom. It takes more than one electron at once (negative U), and there the charge 0 lies 0.22 eV higher by a hydrogen-like estimate.", "Counting from the valence-band top, the study from r²SCAN's energies, in the same gap, has (+1/−1) at 3.32 eV.", "At a charge of +1, it has 4 O at 1.76 to 1.80 Å, where Zn had 4 O at 1.94 to 2.02 Å. At a charge of −1, it has 4 O at 1.75 to 1.79 Å, where Zn had 4 O at 1.94 to 2.02 Å, and 2 Zn atoms have moved 1.0 Å off their sites.", "At a charge of −1 the extra electrons spread widely from each of the search's usual starting structures that settled in PBEsol, whose conduction band lies too low. So four distorted starting structures were relaxed again at a k-point where that band lies 0.54 eV higher. The lowest structure that kept those electrons localised was relaxed in r²SCAN at the usual k-point, and kept them there too.", "HSE06 often makes so wide a gap too narrow, by a few tenths of an eV or, in the widest, by over 2 eV, so levels may lie further from one edge or both than is given, and one just inside the true gap may be missed."], "on_the_method": {"known_error": "Twenty donors' levels were 0.13 eV from measured ones on average, but the eight deeper than 0.1 eV were 0.3 off and the worst 1.2."}}, "run_times": {"this_property": ["Our DFT code, r²SCAN single point (29 atoms, 40 k-points): 28 s on 4 vCPUs (AMD EPYC).", "Our DFT code, HSE06 single point with band energies (29 atoms, 40 k-points, bands at 2 k-points): 4.3 min on 32 vCPUs (AMD EPYC).", "Our DFT code, r²SCAN single point with band energies (29 atoms, 60 k-points, bands at 4 k-points): 11 s on 16 vCPUs (AMD EPYC).", "Our DFT code, r²SCAN DFPT Γ-point phonons, permittivity and Born charges with their ground state (29 atoms, 40 k-points, further k-points of its own for the field's response): 3.1 min on 16 vCPUs (AMD EPYC).", "pydefect, finite-size charge corrections, 14 runs: 2 to 3 s each on 4 vCPUs, summing to 34 s.", "Its runs, timed or not, include those on the perfect crystal, and the semilocal search for the defect's structures."]}}